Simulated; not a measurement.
{"formula": "Cu2GeO4", "space_group": "I4_1/amd", "property": "band gap and magnetic moments under pressure", "method": {"name": "r²SCAN, from cells of slightly less and more volume with the shape and atoms relaxed, at 0 K", "program": "dft", "known_error": "In our tests of r²SCAN on nine mostly stiff crystals without moments, the gap's dE/d ln V was on average 1.0 eV from the measured one and its dE/dP 7 meV per GPa, though a soft crystal's error per GPa can be many times that, and those tests say nothing of a magnet's slopes."}, "notes": ["The remaining notes are on the crystal's structure and ground state.", "r²SCAN can choose the wrong magnetic order, or give one to a crystal that really has none."], "caution": "Some of these results are doubtful; see the notes after them.", "structure": {"origin_choice": 2, "cell": {"a": 5.556, "c": 9.809}, "sites": [["Cu", "8c", 0, 0, 0], ["Ge", "4b", 0, 0.25, 0.375], ["O", "16h", 0, 0.0094, 0.73]], "relaxed_in": "r²SCAN", "starting_structure": "a calculated one from the Materials Project"}, "values": {"gap_slope_with_pressure_meV_per_GPa": 13.4, "gap_slope_with_log_volume_eV": -0.94, "least_direct_gap_slope_with_log_volume_eV": -0.76, "log_moment_slope_with_log_volume": 0.0, "hydrostatic_bulk_modulus_GPa": 70.2}, "ground_state": {"method": "r²SCAN", "program": "dft", "energy_above_hull_meV_per_atom": 42, "band_gap_eV": 1.59, "magnetic_order": "antiferromagnetic"}, "notes_on_the_results": {"notes": ["With 2% less and more volume (steps of 0.02 in ln V), and the shape and atoms relaxed, in the same magnetic order, the pressure changes by +1.61 and −1.20 GPa, which is a bulk modulus of 70.2 GPa. Each 1% of volume changes a by −0.02% and c by 1.04%.", "The r²SCAN gap changes by +18 meV when squeezed and by −20 meV when stretched, so dE/d ln V is −0.94 eV and dE/dP is 13.4 meV per GPa.", "The least direct gap changes by +12 meV when squeezed and by −18 meV when stretched, so its dE/d ln V is −0.76 eV and its dE/dP is 10.8 meV per GPa.", "The integral of the spin density's size, which is 0.27 μB per atom, changes by −0.01% when squeezed and by 0.00% when stretched, so d ln m/d ln V is 0.00.", "A slope of under 1 eV in the volume is within the method's error, so even its sign is unsure.", "The remaining notes are on the crystal's structure and ground state.", "Without a U, the gap in r²SCAN of a compound with moments on an open d shell can be several times too narrow."]}, "run_times": {"this_property": ["r²SCAN relaxation in a fixed cell, 6 runs (28 atoms, 128 k-points, spin-polarised): from 67 s (1 step) to 3.8 min (7 steps) on 16 vCPUs, summing to 14 min.", "r²SCAN single point with band energies, 3 runs (28 atoms, 128 k-points, bands at 41 k-points, spin-polarised): 71 to 86 s each on 16 vCPUs, summing to 3.9 min.", "Together these used 4.8 vCPU-hours."]}}